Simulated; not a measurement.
{"formula": "C16H12N8Zn", "space_group": "C2/c", "property": "electric field gradients and quadrupole couplings", "method": {"name": "r²SCAN+rVV10", "program": "dft", "known_error": "In our tests on 74 crystals, 83 quadrupole couplings of various elements lay typically 10% from the measured ones, and within 25% four times in five, though small ones can be far off."}, "notes": ["The gradients are for atoms at rest. Vzz is the tensor's principal value of largest size. A coupling is the size of eQVzz/h, for the isotope's tabulated quadrupole moment Q (Stone, IAEA, INDC(NDS)-0833, 2021). A site's number counts its element's sites in the structure's order.", "Our tests had no ²H, and no ¹⁴N in a molecule. Where water or a CH₃, NH₃ or NH₄ group turns, a measured coupling is an average, and can be far smaller.", "The remaining notes are on the crystal's structure and ground state.", "The gap in r²SCAN+rVV10 is typically 20 to 30% too narrow, by our tests."], "caution": "Some of these results are doubtful; see the notes after them.", "structure": {"cell": {"a": 15.065, "b": 9.754, "c": 12.671, "beta": 118.46}, "sites": [["Zn", "4c", 0.25, 0.25, 0], ["C", "8f", 0.0392, 0.1646, 0.9513], ["C", "8f", 0.0575, 0.1693, 0.2725], ["C", "8f", 0.109, 0.2996, 0.334], ["C", "8f", 0.1013, 0.3533, 0.4314], ["C", "8f", 0.1095, 0.1479, 0.721], ["C", "8f", 0.1463, 0.4778, 0.4798], ["C", "8f", 0.1649, 0.3742, 0.2925], ["C", "8f", 0.2076, 0.4982, 0.3457], ["N", "8f", 0.0459, 0.1054, 0.6148], ["N", "8f", 0.1173, 0.2124, 1.0188], ["N", "8f", 0.1726, 0.1749, 0.8176], ["N", "8f", 0.1975, 0.4494, 0.937], ["H", "8f", 0.0727, 0.151, 0.1977], ["H", "8f", 0.0593, 0.3, 0.4684], ["H", "8f", 0.09, 0.0829, 0.3345], ["H", "8f", 0.1403, 0.4764, 0.0541], ["H", "8f", 0.1744, 0.336, 0.2182], ["H", "8f", 0.2506, 0.4405, 0.8147]], "relaxed_in": "r²SCAN+rVV10", "starting_structure": "a measured one from the Crystallography Open Database"}, "values": {"sites": {"Zn": {"Vzz_1e21_V_per_m2": -4.69, "asymmetry": 0.15, "isotope": "67Zn", "quadrupole_coupling_size_MHz": 13.8, "highest_NQR_line_MHz": 4.13}, "C1": {"Vzz_1e21_V_per_m2": -2.88, "asymmetry": 0.14}, "C2": {"Vzz_1e21_V_per_m2": -1.04, "asymmetry": 0.87}, "C3": {"Vzz_1e21_V_per_m2": 4.01, "asymmetry": 0.16}, "C4": {"Vzz_1e21_V_per_m2": 2.69, "asymmetry": 0.1}, "C5": {"Vzz_1e21_V_per_m2": -2.68, "asymmetry": 0.18}, "C6": {"Vzz_1e21_V_per_m2": 3.01, "asymmetry": 0.78}, "C7": {"Vzz_1e21_V_per_m2": 2.94, "asymmetry": 0.04}, "C8": {"Vzz_1e21_V_per_m2": 3.14, "asymmetry": 0.77}, "N1": {"Vzz_1e21_V_per_m2": 7.87, "asymmetry": 0.35, "Vzz_axis": "at 29° to its shortest bond (to C)", "isotope": "14N", "quadrupole_coupling_size_MHz": 3.89, "highest_NQR_line_MHz": 3.26}, "N2": {"Vzz_1e21_V_per_m2": -2.94, "asymmetry": 0.71, "Vzz_axis": "towards a neighbouring C", "isotope": "14N", "quadrupole_coupling_size_MHz": 1.45, "highest_NQR_line_MHz": 1.35}, "N3": {"Vzz_1e21_V_per_m2": -2.87, "asymmetry": 0.78, "Vzz_axis": "towards a neighbouring C", "isotope": "14N", "quadrupole_coupling_size_MHz": 1.42, "highest_NQR_line_MHz": 1.34}, "N4": {"Vzz_1e21_V_per_m2": -6.73, "asymmetry": 0.14, "Vzz_axis": "at 59° to its shortest bond (to C)", "isotope": "14N", "quadrupole_coupling_size_MHz": 3.33, "highest_NQR_line_MHz": 2.61}, "H1": {"Vzz_1e21_V_per_m2": 2.7, "asymmetry": 0.03, "isotope": "2H", "quadrupole_coupling_size_MHz": 0.186, "highest_NQR_line_MHz": 0.141}, "H2": {"Vzz_1e21_V_per_m2": 2.9, "asymmetry": 0.07, "isotope": "2H", "quadrupole_coupling_size_MHz": 0.2, "highest_NQR_line_MHz": 0.154}, "H3": {"Vzz_1e21_V_per_m2": 2.7, "asymmetry": 0.02, "isotope": "2H", "quadrupole_coupling_size_MHz": 0.186, "highest_NQR_line_MHz": 0.141}, "H4": {"Vzz_1e21_V_per_m2": 2.83, "asymmetry": 0.08, "isotope": "2H", "quadrupole_coupling_size_MHz": 0.195, "highest_NQR_line_MHz": 0.15}, "H5": {"Vzz_1e21_V_per_m2": 2.77, "asymmetry": 0.07, "isotope": "2H", "quadrupole_coupling_size_MHz": 0.191, "highest_NQR_line_MHz": 0.147}, "H6": {"Vzz_1e21_V_per_m2": 2.8, "asymmetry": 0.07, "isotope": "2H", "quadrupole_coupling_size_MHz": 0.193, "highest_NQR_line_MHz": 0.149}}}, "ground_state": {"method": "r²SCAN+rVV10", "program": "dft", "energy_above_hull_meV_per_atom": 239, "magnetic_order": "none"}, "notes_on_the_results": {"notes": ["By Löwdin's projections, N1's p orbital along the axis of Vzz holds 1.12 electrons, and the two across it 1.48 each on average; N2's p orbital along the axis of Vzz holds 1.44 electrons, and the two across it 1.27 each on average; N4's p orbital along the axis of Vzz holds 1.58 electrons, and the two across it 1.19 each on average. These counts move charge from anions to cations, so they compare only between sites with like neighbours, and to about 0.03 electron. In our tests such counts followed large changes of a gradient, but not always those of about 10%.", "Where the asymmetry is near 1, Vzz's sign and axis say little.", "The remaining notes are on the crystal's structure and ground state.", "Its volume ends 5% smaller and its cell's a ends 9% shorter than in the measured structure from which it began. The calculation leaves out thermal and zero-point expansion."]}, "run_times": {"this_property": ["r²SCAN+rVV10 single point with electric field gradients (74 atoms, 60 k-points): 30 s on 16 vCPUs (AMD EPYC).", "r²SCAN+rVV10 single point (74 atoms, 60 k-points): 54 s on 16 vCPUs (AMD EPYC).", "Together these used 22 vCPU-minutes."]}}